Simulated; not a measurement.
{"formula": "Ca5Bi3F", "space_group": "I4/mcm", "property": "refractive index and optical absorption", "method": {"name": "r²SCAN+rVV10 by independent particles, moved to HSE06's gap, without excitons, local fields, phonons or spin–orbit coupling", "program": "dft", "known_error": "In our test on PbTe, whose gap spin–orbit coupling nearly closes, this method falsely made it a solar cell of 28% efficiency."}, "notes": ["If p, d or f levels of Bi form a band edge, spin–orbit coupling mixes them, which can shrink the spread between polarisations.", "The remaining notes are on the crystal's structure and ground state.", "Without spin–orbit coupling, the gap in r²SCAN+rVV10 of a compound of Pb, Bi or Po can be far wider than the real one, as it is in PbTe and Bi₂Te₃.", "With spin–orbit coupling a gap in r²SCAN+rVV10 is usually too narrow, so it needn't be nearer the real one than the gap without."], "caution": "Some of these results are doubtful; see the notes after them.", "values": {"refractive_index_at_long_wavelengths": 3.44, "electronic_permittivity": 11.9, "refractive_index_at_589_nm": 4.0, "refractive_index_at_589_nm_by_polarisation": {"across c": 4.03, "along c": 3.97}, "birefringence_at_long_wavelengths": 0.245, "birefringence_at_589_nm": 0.065, "abbe_number": null, "onset_of_direct_absorption_at_1_per_μm_eV": 0.8, "onset_above_band_gap_eV": 0.38, "onset_of_direct_absorption_at_10_per_μm_eV": 1.63, "direct_absorption_at_589_nm_per_μm": 26, "efficiency_of_an_ideal_solar_cell_0.5_μm_thick_by_direct_absorption_percent": 9.6}, "structure": {"cell": {"a": 8.601, "c": 13.937}, "sites": [["Ca", "4c", 0, 0, 0], ["Ca", "16l", 0.1466, 0.6466, 0.1421], ["Bi", "4a", 0, 0, 0.25], ["Bi", "8h", 0.3429, 0.8429, 0], ["F", "4b", 0, 0.5, 0.25]], "relaxed_in": "r²SCAN+rVV10", "starting_structure": "a guess, made by putting other elements into another crystal's structure, and relaxing or resizing it with learned potentials"}, "ground_state": {"method": "r²SCAN+rVV10", "program": "dft", "energy_above_hull_meV_per_atom": 0, "magnetic_order": "none"}, "notes_on_the_results": {"notes": ["Spin–orbit coupling takes much of HSE06's gap, so this spectrum, which lacks it, may be far from the real one.", "Every transition is moved down by 0.01 eV, which makes the least direct gap 0.42 eV, as in HSE06. That is also its band gap.", "The transition across r²SCAN+rVV10's least direct gap, at Γ, is allowed: its Kane energy 2|p|²/m is 1.63 eV, as a mean over polarisations (2.4 across c and 0.00 along c). That is summed over the 2 transitions within about 0.03 eV of the lowest.", "Direct absorption that is under 1 per μm, but can still matter in a thick piece, begins at the least direct gap of 0.42 eV.", "Some polarisation reaches 1 per μm at 0.69 eV, and at 1.04 eV all of them do, a spread of 0.35 eV. By axis, it is first reached at 0.69 eV across c and 1.04 eV along c.", "Up to 7 eV, the mean ε₂, smoothed, has a peak of 17 at 2.9 eV.", "Light of 589 nm lies above the direct gap, so the index there is the real part of a complex one, which we haven't tested and which can change fast with the wavelength. The mean index doesn't rise from 656 nm to 486, where it is 4.03 and 3.98, so it has no Abbe number.", "Sunlight (AM1.5G) offers 66.8 mA/cm² above the band gap of 0.42 eV, of which a film 500 nm thick on a mirror, with no reflection at its front, absorbs 59.5. With only the radiative loss of a perfect absorber with that gap, a film's efficiency would be 9.6%.", "Spin–orbit coupling, which is left out, leaves little or no band gap, and may move the onsets too. A solar cell's efficiency could be far from this one.", "The onsets share the error of HSE06's gap. In our tests on 27 semiconductors to which it gave under 1 eV, HSE06 missed the measured gap by 0.2 eV on average."]}, "run_times": {"this_property": ["HSE06 single point with band energies (18 atoms, 32 k-points, bands at 2 k-points): 85 s on 16 vCPUs (AMD EPYC).", "r²SCAN+rVV10 single point with independent-particle optics, 2 runs (18 atoms, 75 k-points): 63 s (1 k-point for the optics, 74 empty bands) and 21 min (141 empty bands) on 4 vCPUs (AMD EPYC).", "Together these used 1.8 vCPU-hours."]}}